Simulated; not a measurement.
{"formula": "BaGaCr2O8", "space_group": "P-3", "property": "lattice thermal conductivity", "of": {"temperature_K": 300}, "method": {"name": "harmonic phonons by finite displacements in r²SCAN+U", "program": "Our DFT code for the forces and phonopy 4.13 for the interpolation, with our own scripts for the force constants and sums", "known_error": "In our tests of r²SCAN, 11 of 136 crystals with a measured structure had an imaginary mode, and in 7 crystals whose lowest mode was at 20i to 73i cm⁻¹, VASP's lay within 9 cm⁻¹ of it."}, "notes": ["Its magnetic state has less symmetry than its space group, as has any distortion that comes with it, which can split modes, and where it makes two kinds of one named point, the softer is listed.", "The electrons are smeared by 0.15 eV, which weakens any anomaly that comes from the Fermi surface.", "r²SCAN can invent an imaginary mode in a magnetic metal: in our test it gave a stable ferromagnet (hcp Co) a large one, in two programs.", "The k-points can move a metal's low modes far: in our tests a denser mesh raised one by half in one metal, and made a large imaginary one real in another.", "The spectrum is that of this magnetic state, and weak moments that the real metal lacks could hide an instability.", "The remaining notes are on the crystal's structure and ground state.", "r²SCAN+U can choose the wrong magnetic order, or give one to a crystal that really has none."], "caution": "Some of these results are doubtful; see the notes after them.", "structure": {"cell": {"a": 5.167, "c": 7.332}, "sites": [["Ba", "1a", 0, 0, 0], ["Ga", "1b", 0, 0, 0.5], ["Cr", "2d", "1/3", "2/3", 0.2707], ["O", "2d", "1/3", "2/3", 0.0472], ["O", "6g", 0.067, 0.3263, 0.3364]], "relaxed_in": "r²SCAN+U (U = 1 eV on Cr)", "starting_structure": "a calculated one from the Alexandria database"}, "values": {"conductivity_W_per_m_K": null}, "ground_state": {"method": "r²SCAN+U", "program": "our DFT code", "energy_above_hull_meV_per_atom": 93, "magnetic_order": "ferromagnetic"}, "notes_on_the_results": {"notes": ["No conductivity was calculated, since the Boltzmann equation needs every phonon to be real.", "The imaginary modes weren't calculated again with more k-points, although too few can make one where the bands are steep.", "There are imaginary modes at 7 of the 8 wavevectors that were calculated. The lowest calculated mode is 143i cm⁻¹ at M. It has 90% of its kinetic energy on O, and moves the atoms mostly perpendicular to c. O moves furthest. So the crystal, as calculated, would distort at 0 K, unless zero-point motion prevents it. Heat can make such a structure stable, which harmonic phonons can't show.", "The remaining notes are on the crystal's structure and ground state.", "In its magnetic order, a distortion strains the crystal by up to 0.6% and shifts atoms by up to 0.07 Å, which is averaged out in the structure that is given.", "The ground state's Fermi level lies about 0.3 eV above a gap of about 2.3 eV, with 1 electron between them for every 12 atoms.", "The crystal comes out as a metal with its U, which suits insulators: a U favours moments, and an order of charges or orbitals that would open a gap can be missed."]}, "run_times": {"this_property": ["Our DFT code, r²SCAN+U single point, 178 runs (spin-polarised): from 62 s (12 atoms, 480 k-points) to 13 min (24 atoms, 240 k-points) on 16 vCPUs, summing to 14 h.", "phonopy, phonon spectrum and thermal properties from given force constants (12 atoms): 3 s on 4 vCPUs (AMD EPYC).", "phonopy, phonon density of states from given force constants (12 atoms): 2 s on 4 vCPUs (AMD EPYC).", "Together these used 218 vCPU-hours."]}}